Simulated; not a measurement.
{"formula": "C6H8MnN2O4S", "space_group": "Cmcm", "property": "lattice thermal conductivity", "of": {"temperature_K": 300}, "method": {"name": "harmonic phonons by finite displacements in r²SCAN+rVV10", "program": "Our DFT code for the forces and phonopy 4.13 for the interpolation, with our own scripts for the force constants and sums", "known_error": "In our tests of r²SCAN, 11 of 136 crystals with a measured structure had an imaginary mode, and in 7 crystals whose lowest mode was at 20i to 73i cm⁻¹, VASP's lay within 9 cm⁻¹ of it."}, "notes": ["Its magnetic state has less symmetry than its space group, as has any distortion that comes with it, which can split modes, and where it makes two kinds of one named point, the softer is listed.", "Wavevectors q are in the reciprocal axes of the conventional cell.", "The remaining notes are on the crystal's structure and ground state.", "Without a U, the gap in r²SCAN+rVV10 of a compound with moments on an open d shell can be several times too narrow.", "r²SCAN+rVV10 can choose the wrong magnetic order, or give one to a crystal that really has none."], "values": {"conductivity_W_per_m_K": null}, "structure": {"cell": {"a": 6.567, "b": 7.29, "c": 16.529}, "sites": [["N", "8f", 0, 0.2129, 0.1422], ["H", "16h", 0.1259, 0.2936, 0.1472], ["H", "16h", 0.1746, 0.4015, 0.5618], ["Mn", "4c", 0, 0.0282, 0.25], ["C", "8f", 0, 0.109, 0.0692], ["C", "16h", 0.1834, 0.054, 0.0346], ["O", "8f", 0, 0.242, 0.6779], ["O", "8g", 0.1804, 0.5143, 0.25], ["S", "4c", 0, 0.637, 0.25]], "relaxed_in": "r²SCAN+rVV10", "starting_structure": "a measured one from the Crystallography Open Database"}, "ground_state": {"method": "r²SCAN+rVV10", "program": "our DFT code", "energy_above_hull_meV_per_atom": 147, "magnetic_order": "antiferromagnetic"}, "notes_on_the_results": {"notes": ["No conductivity was calculated, since the Boltzmann equation needs every phonon to be real.", "There are imaginary modes at 2 of the 8 wavevectors that were calculated. The lowest calculated mode is 49i cm⁻¹ at the zone-boundary point q = (1, 0, 0). It has 53% of its kinetic energy on O, 21% on N, 15% on C and 11% on H. H moves furthest. So the crystal would distort at 0 K, unless zero-point motion prevents it. Heat can make such a structure stable, which harmonic phonons can't show."]}, "run_times": {"this_property": ["Our DFT code, r²SCAN+rVV10 single point, 308 runs (spin-polarised): from 17 s (88 atoms, 32 k-points) to 2.7 min (176 atoms, 16 k-points) on 16 vCPUs, summing to 5.3 h.", "Our DFT code, PBEsol+U single point, 2 runs (88 atoms, spin-polarised): 12 s (12 k-points) and 36 s (56 k-points) on 16 vCPUs (AMD EPYC).", "Our DFT code, PBEsol+U relaxation (88 atoms, 12 k-points, spin-polarised, 12 steps): 47 s on 16 vCPUs (AMD EPYC).", "Our DFT code, PBEsol+U single point with band energies, 3 runs (88 atoms, 56 k-points, spin-polarised): from 38 s (bands at 33 k-points) to 75 s (bands at 42 k-points) on 16 vCPUs (AMD EPYC), summing to 2.7 min.", "Our DFT code, PBEsol+U DFPT permittivity and Born charges with their ground state (88 atoms, 12 k-points, further k-points of its own for the field's response, spin-polarised): 88 s on 16 vCPUs (AMD EPYC).", "phonopy, phonon spectrum and thermal properties from given force constants (44 atoms): 18 s on 4 vCPUs (AMD EPYC).", "phonopy, phonon density of states from given force constants (44 atoms): 6 s on 4 vCPUs (AMD EPYC).", "Together these used 86 vCPU-hours."]}}